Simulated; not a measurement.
{"fragment": "CFO", "formula": "COF", "face": "Ir(111)", "about": "Part of a network of reactions for the thermal atomic layer deposition of Ir on itself. The slab was cut from the crystal at rev-vdW-DF2's lattice (a = 3.859 Å), and is 11.1 Å thick, with its lowest 67% of atoms held. In rev-vdW-DF2's tests of this slab with Cl, CO and an adatom, a finer k-mesh than the energies' moved an energy of adsorption by up to 0.02 eV (1.0%), a wider cell (where the site was the same) by 0.05 eV (2.3%), and more held layers by 0.06 eV (2.9%), where the percentages are of those energies' mean size.", "method": "Plane-wave PAW DFT. rev-vdW-DF2 made the structures and vibrations, from starts that learned potentials proposed, and r²SCAN+rVV10, optB88-vdW and RPBE are single points on those structures. optB88-vdW is close kin to rev-vdW-DF2, so their agreement shows little, and RPBE has no dispersion, so it binds large fragments too weakly. A star marks what is adsorbed. Each fragment is alone in its cell on a clean face, where a film that grows is crowded and rough. Energies are electronic, with no zero-point energy unless they say so. The slab is Ir96, with its lowest 64 atoms held, in a cell of 1.03 nm² by 27.5 Å, with a dipole correction. Its k-mesh is 2×2 shifted for structures and 3×3 shifted for energies, which are extrapolated from a Gaussian smearing of 0.2 eV. Each energy had a search for lower electronic states. rev-vdW-DF2's also tested for a magnet, and the other methods have spin only where it found one. Free molecules and solids were relaxed in rev-vdW-DF2 too, in cells and meshes of their own, and each method has one cutoff for them and the slab. Atoms count as bonded within 1.22 times the sum of their covalent radii plus 0.1 Å, and hollows of different stacking aren't told apart. Wavenumbers are with the slab held still, so by the reduced mass the stretch of a bond to one of its atoms is too low, by up to about half where that atom is much the lighter.", "search": "The learned potential PET-MAD relaxed 112 starts, which were made by docking it at random sites. It then tried 64 changes to the lowest. Another learned potential relaxed 144 more starts. DFT relaxed 4 of the proposed structures.", "known_errors": ["Against 9 binding energies of H, O and small molecules on Ru, Rh and Ir, derived from measurements, the mean absolute error was 0.33 eV (29% of the mean size) in rev-vdW-DF2, 0.49 (43%) in r²SCAN+rVV10, 0.33 (29%) in optB88-vdW and 0.29 (25%) in RPBE. In rev-vdW-DF2, all of them were too strong. RPBE's error is mostly that of NH₃ and two alkanes, which it binds too weakly or not at all. In rev-vdW-DF2, 7 differences between them of over 0.2 eV (0.61 on average) were 25% off, and 100% had the right sign. So rev-vdW-DF2 missed our pass mark (0.2 eV and 25%, with differences under 50% off and 85% right in sign). Trends between faces are barely tested. No measured case had a halogen, a precursor or a large ligand, or was on Mo or a compound.", "A random 75 early fragments were searched again, about three times as hard and from another seed. In rev-vdW-DF2 that found a state over 0.1 eV lower (3% of a mean formation energy) in 6 of them, by at most 0.8 eV. The larger ones among them had had about 50 to 65 starts on PET-MAD, where later ones have 112."], "first_starts_that_became_something_else_on_PET-MAD": {"CO* + F*": 19}, "formation_energy_eV": {"reaction": "H2O(g) + CH4(g) + HF(g) → CFO* + 3.5 H2(g)", "rev-vdW-DF2": 1.47, "r²SCAN+rVV10": 1.48, "optB88-vdW": 1.4, "RPBE": 2.23, "range": "0.83 eV, 50% of their mean size (0.08 eV without RPBE)", "signs": "agree"}, "in_rev-vdW-DF2": {"bonded": "O to 1 Ir; C to 1 Ir", "bonds_to_the_slab_Å": {"O1–Ir(s)": [2.18], "C2–Ir(s)": [1.97]}, "own_bonds_Å": {"O1–C2": 1.25, "C2–F3": 1.34}, "bader_charge_e": -0.36, "bader_charges_e": {"O1": -1.05, "C2": 1.31, "F3": -0.62}, "work_function_eV": {"clean": 5.75, "with_it": 5.85}, "d_band_centre_of_the_bonded_atoms_when_clean_eV": -2.13, "largest_move_of_a_slab_atom_Å": 0.14, "wavenumbers_cm-1": "58 149 168 283 378 529 705 1102 1401", "poses_and_their_eV_above_it_on_the_structures_mesh": [["O to 1 Ir; C to 1 Ir", 0.0], ["O to 1 Ir; C to 2 Ir", 0.28]], "structure_Å": "O1 0.00 0.00 2.12; C2 0.62 -1.08 1.95; F3 0.96 -1.72 3.07; Ir(s) -0.35 0.62 0.06; Ir(s) 1.03 -1.76 0.14"}, "run_times": ["a search for a fragment's poses with the learned potential PET-MAD (99 atoms): 493 s on 16 vCPUs (AMD EPYC).", "relaxations with a learned potential, and not DFT (99 atoms): 25 s on one shared H100.", "rev-vdW-DF2 relaxation of a slab, 5 runs (96 to 99 atoms): 58 to 299 s each on 16 vCPUs (AMD EPYC).", "rev-vdW-DF2 single point on a slab, with a search for lower electronic states, 3 runs (96 to 99 atoms): 30 to 564 s each on 16 vCPUs (AMD EPYC).", "r²SCAN+rVV10 single point on a slab, with a search for lower electronic states, 2 runs (96 to 99 atoms): 206 to 571 s each on 16 vCPUs (AMD EPYC, Intel Xeon).", "optB88-vdW single point on a slab, with a search for lower electronic states, 2 runs (96 to 99 atoms): 52 to 190 s each on 16 vCPUs (AMD EPYC, Intel Xeon).", "RPBE single point on a slab, with a search for lower electronic states, 2 runs (96 to 99 atoms): 39 to 65 s each on 16 vCPUs (AMD EPYC).", "rev-vdW-DF2 force constants of an adsorbate by finite differences in the DFT code (99 atoms): 466 s on 16 vCPUs (AMD EPYC)."]}